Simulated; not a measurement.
{"formula": "C2H6CdO6", "space_group": "P2_1/c", "property": "surface energy and band edges", "of": {"face": "(0 1 0)", "termination": "O (out of HO), with C at 0.77 Å, HO at 1.15 Å, O at 1.65 Å, H2O2 at 2.08 Å, HC at 2.38 Å, H (out of HO) at 2.53 Å, H at 2.81 Å, Cd2O2 at 3.10 Å, H at 3.39 Å and HO at 3.63 Å beneath it as cut"}, "method": {"name": "r²SCAN+rVV10 on a slab", "program": "dft"}, "notes": ["The cut isn't flat, but goes round some atoms.", "The cut breaks 4.7 Cd–O (2.28 to 2.35 Å) bonds per nm², besides 7.0 H···O (1.72 to 1.77 Å) hydrogen bonds, for the two new faces together.", "The slab is bare and stoichiometric. A learned potential (PET-OMat) chose its cut and starting positions, from which r²SCAN+rVV10 relaxed it, with its middle held.", "The remaining notes are on the crystal's structure and ground state.", "The gap in r²SCAN+rVV10 is typically 20 to 30% too narrow, by our tests."], "caution": "Some of these results are doubtful; see the notes after them.", "structure": {"cell": {"a": 8.921, "b": 7.208, "c": 9.662, "beta": 97.39}, "sites": [["Cd", "2a", 0, 0, 0], ["Cd", "2d", 0.5, 0, 0.5], ["H", "4e", 0.0493, 0.1508, 0.2792], ["H", "4e", 0.1679, 0.0402, 0.6253], ["H", "4e", 0.2095, 0.1002, 0.2335], ["H", "4e", 0.2606, 0.6323, 0.4482], ["H", "4e", 0.3, 0.0783, 0.9763], ["H", "4e", 0.4157, 0.7655, 0.7539], ["C", "4e", 0.1647, 0.5977, 0.076], ["C", "4e", 0.4744, 0.1774, 0.2012], ["O", "4e", 0.0545, 0.7012, 0.0909], ["O", "4e", 0.1061, 0.1378, 0.1987], ["O", "4e", 0.2309, 0.5051, 0.4182], ["O", "4e", 0.2716, 0.6425, 0.0085], ["O", "4e", 0.4069, 0.0702, 0.275], ["O", "4e", 0.4228, 0.2242, 0.0786]], "relaxed_in": "r²SCAN+rVV10", "starting_structure": "a calculated one from the Materials Project", "slab": {"atoms": 120, "thickness_A": 14.4, "surface_cell": {"a": 8.92, "b": 9.66, "gamma": 97.4}}}, "values": {"surface_energy_J_per_m2": null, "ionisation_energy_eV": null, "electron_affinity_eV": null}, "ground_state": {"method": "r²SCAN+rVV10", "program": "dft", "energy_above_hull_meV_per_atom": 91, "magnetic_order": "none"}, "notes_on_the_results": {"notes": ["More than 3.5 Å below the face, neighbouring atoms move 0.5 Å against each other as the slab relaxes, so it may no longer be a piece of this crystal. So its figures are unreliable, and none is given as a value."], "on_the_method": {"known_error": "None applies, since it gives no value."}}, "run_times": {"this_property": ["The learned potential PET-OMat, first guess at the structure, which DFT may not use (60 atoms): 15 s on 4 vCPUs (Intel Xeon).", "The learned potential PET-OMat, screening and relaxations of candidate slabs, 4 runs: from 9.8 min (at most 128 atoms, 1 face) to 22 min (at most 200 atoms, 5 faces) on 16 vCPUs, summing to 61 min.", "r²SCAN+rVV10 relaxation in a fixed cell, 7 runs (cell with vacuum): from 57 s (120 atoms, 6 k-points, 9 steps) to 2.9 min (120 atoms, 4 k-points, 25 steps) on 16 vCPUs, summing to 12 min.", "r²SCAN+rVV10 single point, 14 runs: from 8 s (60 atoms, 3×3×3 k-mesh) to 66 s (180 atoms, 9 k-points, cell with vacuum) on 16 vCPUs, summing to 7.7 min.", "r²SCAN+rVV10 single point with band energies, 5 runs: from 7 s (60 atoms, 12 k-points, bands at 1 k-point) to 5.8 min (180 atoms, 9 k-points, bands at 16 k-points, cell with vacuum) on 16 vCPUs, summing to 10 min.", "HSE06 single point with band energies (60 atoms, 12 k-points, bands at 3 k-points): 34 s on 16 vCPUs (AMD EPYC).", "HSE06 single point, 3 runs (120 atoms, 4 k-points, cell with vacuum): 94 s to 1.7 min each on 16 vCPUs (AMD EPYC), summing to 4.9 min.", "Together these used 26 vCPU-hours.", "These runs were for 4 cuts of its faces together."]}}